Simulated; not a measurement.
{"formula": "Ba3Al2ZrO8", "space_group": "P-3m1", "property": "relaxed structure and formation energy", "method": {"name": "r²SCAN", "program": "dft", "known_error": "On oxides and halides in our tests, it missed measured formation enthalpies by 0.07 eV per atom and volumes by 1% on average. Its competing phases and elements may have used one too. Put on one zero, their energies agreed within 0.13 meV per atom in nine of ten, but about one magnetic run in fifty ended in another state."}, "notes": ["A learned potential took the relaxation's first steps, and DFT finished it. No distortion of lower symmetry was looked for, except any that an order of spins or orbitals brings, so the crystal may be unstable against one.", "The hull is built from a list of measured and predicted phases of these elements, in the same method. Most of those were relaxed by a learned potential and then loosely by DFT, which in a few left the potential's cell as it was.", "In our tests the cohesive energies of 22 transition metals missed by 0.4 eV per atom on average, and a compound carries its elements' errors in proportion.", "A label such as Ba1 counts that element's sites, in the structure's order.", "The formation energy is relative to bcc Ba, fcc Al, ω-Zr (lower in r²SCAN than its usual form) and O₂ molecules.", "Our list of phases has no other structure of this formula, so none was compared.", "The gap in r²SCAN is typically 20 to 30% too narrow, by our tests."], "structure": {"cell": {"a": 5.765, "c": 7.414}, "sites": [["Ba", "1a", 0, 0, 0], ["Ba", "2d", "1/3", "2/3", 0.3208], ["Al", "2d", "1/3", "2/3", 0.7669], ["Zr", "1b", 0, 0, 0.5], ["O", "2d", "1/3", "2/3", 0.9965], ["O", "6i", 0.1694, 0.8306, 0.6688]], "relaxed_in": "r²SCAN", "before_relaxation": {"source": "a calculated one from the Alexandria database", "space_group": "P-3m1", "cell": {"a": 5.832, "c": 7.509}, "sites": [["Ba", "1a", 0, 0, 0], ["Ba", "2d", "1/3", "2/3", 0.3209], ["Al", "2d", "1/3", "2/3", 0.7664], ["Zr", "1b", 0, 0, 0.5], ["O", "2d", "1/3", "2/3", 0.995], ["O", "6i", 0.1697, 0.8303, 0.6684]]}}, "values": {"formation_energy_eV_per_atom": -3.31, "energy_above_hull_meV_per_atom": 48, "cohesive_energy_eV_per_atom": 6.29, "band_gap_eV": 4.24, "gap_is_direct": false, "least_direct_gap_eV": 4.31, "density_g_per_cm3": 5.33, "volume_Å3_per_atom": 15.24, "magnetic_order": "none", "dimensions_of_bonding": 3, "is_polar": false, "nearest_neighbours_Å": {"Al–O": 1.7, "Zr–O": 2.1, "Ba–O": 2.4}, "neighbours": {"Ba1": "12 O (6 at 2.98 and 6 at 3.33 Å)", "Ba2": "10 O (1 at 2.40, 6 at 2.88 and 3 at 3.06 Å)", "Al": "4 O (1 at 1.70 and 3 at 1.79 Å) [AlO₄ tetrahedron, angles 105 to 114°]", "Zr": "6 O at 2.10 Å [ZrO₆ octahedron]", "O1": "1 Al at 1.70 Å and 4 Ba (1 at 2.40 and 3 at 3.33 Å)", "O2": "1 Al at 1.79 Å, 1 Zr at 2.10 Å (Al–O–Zr 167°) and 4 Ba (2 at 2.88, 1 at 2.98 and 1 at 3.06 Å)"}, "shortest_distances_of_other_pairs_Å": {"Ba–Al": 3.31, "Ba–Zr": 3.58, "Al–Zr": 3.87}, "lowest_mixture_of_other_formulas": [{"formula": "Ba3Al4O9", "space_group": "P-1", "share_of_atoms": 0.571, "formation_energy_eV_per_atom": -3.273, "structure_is_by_analogy": true}, {"formula": "Ba3Zr2O7", "space_group": "I4/mmm", "share_of_atoms": 0.429, "formation_energy_eV_per_atom": -3.473, "structure_is_from": "the Materials Project"}], "energy_above_that_mixture_meV_per_atom": 48}, "notes_on_the_results": {"notes": ["Through its 12 O, Ba1 shares faces with 6 Ba and 2 Zr, edges with 6 Ba and 6 Al, and corners with 6 Ba. Through its 10 O, Ba2 shares faces with 6 Ba, 1 Al and 3 Zr, edges with 3 Al, and corners with 9 Ba and 1 Al. Through its 4 O, Al shares a face with 1 Ba, edges with 6 Ba, and corners with 1 Ba and 3 Zr. Through its 6 O, Zr shares faces with 8 Ba, and corners with 6 Al.", "No moments survive from a start with parallel spins.", "The band gap is indirect, from K to Γ. The least direct gap lies at Γ."]}, "run_times": {"relaxation_and_ground_state": ["The learned potential PET-MAD, first guess at the structure, which DFT may not use (14 atoms): 15 s on 4 vCPUs (AMD EPYC).", "r²SCAN single point, 2 runs (14 atoms): 8 s (48 k-points, spin-polarised) and 13 s (240 k-points) on 4 vCPUs (AMD EPYC).", "r²SCAN relaxation (14 atoms, 48 k-points, 4 steps): 14 s on 4 vCPUs (AMD EPYC).", "r²SCAN single point with band energies, 2 runs (14 atoms, 48 k-points): 7 s (bands at 12 k-points) and 12 s (bands at 39 k-points) on 4 vCPUs (AMD EPYC).", "Together these used 4.6 vCPU-minutes."]}}